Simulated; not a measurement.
{"formula": "CaCuF6", "space_group": "R-3m", "property": "magnetocrystalline anisotropy and orbital moments", "method": {"name": "r²SCAN with spin–orbit coupling, by second variation with a local stand-in for r²SCAN's exchange–correlation kernel in the spins' response", "program": "dft", "known_error": "On 20 ferromagnetic metals in our tests, given their measured structures and orders, it had the measured easy direction for 15 and the anisotropy constant within a factor of two for 10, but another order can reverse its sign."}, "notes": ["These values belong to the calculated collinear order, which may well not be the real one, and another order would have others.", "The finest k-mesh has 4,096 points, with 62 empty bands and a smearing of 0.1 eV.", "The remaining notes are on the crystal's structure and ground state.", "Without a U, r²SCAN can turn an insulating oxide or halide with moments into a metal.", "r²SCAN can give a metal moments that are too large, or that the real one lacks, and can choose the wrong order."], "caution": "The crystal's structure or ground state is in some doubt; see the notes after the results.", "structure": {"cell": {"a": 7.038, "c": 6.371}, "sites": [["Ca", "3a", 0, 0, 0], ["Cu", "3b", 0, 0, 0.5], ["F", "18h", 0.117, 0.883, 0.677]], "relaxed_in": "r²SCAN", "starting_structure": "a calculated one from the Alexandria database"}, "values": {"anisotropy_constant_MJ_per_m3": null}, "ground_state": {"method": "r²SCAN", "program": "dft", "energy_above_hull_meV_per_atom": 68, "magnetic_order": "ferromagnetic", "kind_of_order_is_decided_in_this_method": false}, "notes_on_the_results": {"notes": ["None of the figures below is given as a value, since it is an oxide or a halide that comes out as a metal, which is often false and then spoils the anisotropy.", "Spin–orbit coupling is added to the collinear state by second variation. In r²SCAN the spin moments within atomic spheres are Cu 0.67, F 0.05 μB. The net spin moment gives μ₀M = 0.13 T.", "The easy axis comes out as c. Spins at right angles to it, along a, cost 0.0031 meV per magnetic atom more, so K = 0.0054 MJ/m³, to within about 0.0005 from the k-points and their smearing.", "Orbital moments within atomic spheres, in second variation, with the spins along c and then along a, and positive where parallel to the atom's spin: Cu 0.033 and 0.036 μB.", "The remaining notes are on the crystal's structure and ground state.", "Another structure of this formula, one from Alexandria in space group P-1, lies 8 meV per atom below the crystal.", "The magnetic order is undecided, since the lowest states are too close to rank with confidence.", "The Cu ions lie on a symmetry axis and, by a rough count from the net moment, may have their d level partly filled, and no run started from a Jahn–Teller distortion that alternates from ion to ion. So r²SCAN could have missed a gap that needs such a distortion, or an order of the orbitals or charges."]}, "run_times": {"this_property": ["r²SCAN single point with force-theorem magnetic anisotropy (8 atoms, 8×8×8 k-mesh, spin-polarised): 82 s on 4 vCPUs (Intel Xeon).", "r²SCAN single point with force-theorem magnetic anisotropy (8 atoms, 8×8×8 k-mesh, 16×16×16 k-mesh for the non-self-consistent bands, spin-polarised): 78 s on 16 vCPUs (Intel Xeon).", "pymatgen, Ewald sums of magnetic dipoles: 1 s on 4 vCPUs (AMD EPYC).", "Together these used 26 vCPU-minutes."]}}